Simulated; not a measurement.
{"formula": "La2AgC2", "space_group": "C2/c", "property": "plasma frequency and Fermi velocity", "method": {"name": "r²SCAN", "program": "The DFT code and BoltzTraP2 26.3.1", "known_error": "In our tests on 28 metals, its plasma frequencies missed the measured ones by 13% in the median and were mostly too high, most of all in the magnets Fe and FeSn, at 1.7 and 2.6 times the measured."}, "notes": ["BoltzTraP2 interpolated the bands from 713 irreducible k-points. The sums over the Fermi surface are at 300 K, without spin–orbit coupling. The plasma frequency is Drude's, unscreened. All electrons are taken to have one mean free path λ, which isn't calculated. Correlations that make electrons heavier are left out."], "values": {"plasma_frequency_eV": 2.39, "rms_fermi_velocity_1e5_m_per_s": 2.97, "resistivity_times_mean_free_path_1e-16_ohm_m2": 27.2, "lowest_plasma_frequency_eV": 1.76, "highest_plasma_frequency_eV": 2.8, "resistivity_times_mean_free_path_along_best_axis_1e-16_ohm_m2": 19.5, "resistivity_times_mean_free_path_along_worst_axis_1e-16_ohm_m2": 48.5}, "structure": {"cell": {"a": 15.128, "b": 4.261, "c": 7.088, "beta": 103.71}, "sites": [["La", "8f", 0.1493, 0.1708, 0.1321], ["Ag", "4e", 0, 0.6201, 0.25], ["C", "8f", 0.2263, 0.3692, 0.5245]], "relaxed_in": "r²SCAN", "starting_structure": "a calculated one from the Alexandria database"}, "ground_state": {"method": "r²SCAN", "program": "dft", "energy_above_hull_meV_per_atom": 6, "magnetic_order": "none"}, "notes_on_the_results": {"notes": ["The plasma frequency is 2.80 eV along b, 2.48 at 3° from the normal to the ab plane and 1.76 at 3° from a, with a root mean square of 2.39. On their own k-mesh, these sums have 0.55 states per eV and atom at the Fermi level.", "The resistivity times λ is 19.5 × 10⁻¹⁶ Ω m² along b, 26.0 at 2° from the normal to the ab plane and 48.5 at 2° from a, with a harmonic mean of 27.2."]}, "run_times": {"this_property": ["r²SCAN single point with band energies, 5 runs (10 atoms, 225 k-points): from 13 s (bands at 104 k-points) to 34 s (bands at 320 k-points) on 16 vCPUs (AMD EPYC), summing to 1.9 min.", "BoltzTraP2, band interpolation and Boltzmann transport, 3 runs (10 atoms, 4 bands): from 3 s (282 irreducible k-points) to 4 s (713 irreducible k-points) on 4 vCPUs (AMD EPYC), summing to 11 s.", "Together these used 30 vCPU-minutes."]}}